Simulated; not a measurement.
{"formula": "Y2PdGeSi", "space_group": "C2/m", "property": "Bader charges", "method": {"name": "r²SCAN, with Bader's analysis of the density", "program": "our DFT code", "known_error": "In our tests on over 100 crystals, our DFT code's and VASP's mean charges of an element differed by 0.01 e in the median, and by about 0.3 e at most, in perchlorates, where our DFT code's match a calculation with all the electrons."}, "notes": ["Sites are numbered by element in the order of the structure's list, and are given only where an element's atoms differ by 0.05 e or more.", "A Bader charge is not an oxidation state: in a salt it's usually smaller, and in an alloy it also counts how the atoms share the space.", "Our own script averages the atoms' charges, and gives any maximum of the density on a bond between two like atoms of a non-metal or metalloid to those atoms.", "Electrons between the atoms, as in an electride, count as an atom's unless the density has a maximum there.", "The remaining notes are on the crystal's structure and ground state.", "r²SCAN can give a metal moments that are too large, or that the real one lacks, and can choose the wrong order."], "values": {"mean_charges_e": {"Y": 1.61, "Pd": -1.06, "Ge": -1.58, "Si": -0.59}, "charges_of_unlike_sites_e": {"Y1": 1.66, "Y2": 1.57}, "mean_basin_volumes_Å3": {"Y": 16.2, "Pd": 21.9, "Ge": 28.3, "Si": 19.1}}, "structure": {"cell": {"a": 10.591, "b": 4.248, "c": 10.238, "beta": 118.11}, "sites": [["Y", "4i", 0.0032, 0, 0.3259], ["Y", "4i", 0.1865, 0, 0.1081], ["Pd", "4i", 0.2692, 0, 0.6308], ["Ge", "4i", 0.4799, 0, 0.1178], ["Si", "4i", 0.368, 0, 0.4358]], "relaxed_in": "r²SCAN", "starting_structure": "a calculated one from the Open Quantum Materials Database"}, "ground_state": {"method": "r²SCAN", "program": "our DFT code", "energy_above_hull_meV_per_atom": 0, "magnetic_order": "ferromagnetic"}, "run_times": {"this_property": ["Our DFT code, r²SCAN single point with Bader charges (10 atoms, 512 k-points, spin-polarised): 62 s on 16 vCPUs (AMD EPYC)."]}}